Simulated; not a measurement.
{"material": "Al0.75Sc0.25N with Hf on 6.25% of the cation sites and compensating vacancies on 2.08% of the cation sites, stress-free", "series": ["Wurtzites with 3 Hf on cation sites and 1 cation vacancy, in a cell of 48 formula units, stress-free: the host changes", "Al0.75Sc0.25N with 3 X on cation sites and 1 cation vacancy, in a cell of 48 formula units, stress-free: the element X changes", "Al0.75Sc0.25N with 3n Hf on cation sites and n cation vacancies, in a cell of 48 formula units, stress-free: the number n changes"], "method": "Plane-wave PAW DFT in our DFT code, with static nuclei, in a neutral periodic cell of 48 formula units, Al32Sc12Hf3N48. Structures were searched with the learned potential PET-MAD, which also proposed the steps, and relaxed on r²SCAN+rVV10's forces at the k-point (¼, ¼, ¼). Values in r²SCAN, PBEsol and LDA are each relaxed again in that functional, on its own lattice, and HSE06's are single points on the r²SCAN+rVV10 structures. Energies, gaps and charges are taken on four k-points that include Γ, after a search for lower electronic states, which also tries spin in the main method, and in the others if the gap is narrow. A gap is between the last filled and the first empty level there, a defect's included. The smooth cutoff is centred at 570 eV, or 510 eV in HSE06. The cell's size and c/a are free, and it keeps its hexagonal or cubic shape. The cations are in one fixed quasi-random arrangement. Coordinations are Hoppe's effective ones, with their weighted bond lengths. PET-MAD tried each compensating vacancy or guest anion on each site in turn, separately in each stress-free phase. The layered structure is the wurtzite's own cell, relaxed with each column's mean buckling held at zero, so it needn't be a minimum. Rock salt and zinc blende have a quasi-random arrangement of their own. Two cells' levels are lined up by the mean electrostatic potential at their N atoms. There is no vibrational, surface or interface energy.", "known_errors": ["The checks against measurements give mean differences, for r²SCAN+rVV10 unless another method is named. Our marks were set beforehand. A value's is in brackets, and changes between compositions or stresses have to be within 50% of their size, with 80% going the right way.", "The lattice constant a, against AlScN and GaScN films: 0.8% off on 13 values (mark 1%); the changes are 31% off; 9 of 9 go the right way. This met our marks.", "The ratio c/a, against AlScN, AlBN, GaScN and ZnMgO films: 0.9% off on 20 values (mark 1.5%); the changes are 33% off; 12 of 12 go the right way. This met our marks.", "The HSE06 gap, against AlScN, AlBN, AlYN and ZnMgO films: 12% off on 13 values (mark 10%); the changes are 39% off; 7 of 8 go the right way. This missed our marks.", "The dopant's share past which rock salt is lower than wurtzite, against where it first appears in films: 33% off on 4 values (mark 25%). This missed our marks. It's 49% against 35 to 40% in AlScN, 37% against 58% in ZnMgO, and 19% against 30% in AlCrN.", "Other dopants weren't checked, nor the effects of vacancies or strain.", "VASP's r²SCAN+rVV10 differs by 1% on 7 energies (of 339 meV per formula unit on average).", "In undoped crystals, on 33 energies (of 350 meV per formula unit on average), the differences from the RPA are 3% for r²SCAN+rVV10, 5% for r²SCAN, 9% for PBEsol, 6% for LDA and 4% for HSE06.", "A doped cell's stress-free phases are searched twice, the second time harder. So a lower form may remain.", "Another quasi-random arrangement of the dopants changed 36 energies between phases by 5% on average, and 27 meV per formula unit at most."], "energy_over_the_wurtzite_phase_meV_per_formula_unit": {"layered hexagonal (held flat)": {"r²SCAN+rVV10": 81.1, "r²SCAN": 90.1, "PBEsol": 47.9, "LDA": 41.4, "HSE06": 79.4, "methods_agree_on_the_sign": "yes"}, "rock salt": {"r²SCAN+rVV10": 110.3, "r²SCAN": 154.7, "PBEsol": 34.8, "LDA": 14.4, "HSE06": 118.7, "methods_agree_on_the_sign": "yes"}, "zinc blende": {"r²SCAN+rVV10": 136.8, "r²SCAN": 133.9, "PBEsol": 128.1, "LDA": 134.2, "HSE06": 140.7, "methods_agree_on_the_sign": "yes"}}, "lowest_of_these": {"r²SCAN+rVV10": "wurtzite", "r²SCAN": "wurtzite", "PBEsol": "wurtzite", "LDA": "wurtzite", "HSE06": "wurtzite"}, "changes": {"from": "AlN with Sc on 25% of the cation sites, stress-free", "the layered hexagonal (held flat) phase's energy over the wurtzite phase's, in meV per formula unit": {"r²SCAN+rVV10": -30.5, "r²SCAN": -32.2, "PBEsol": -26.9, "LDA": -25.0, "HSE06": -30.3, "methods_agree_on_the_sign": "yes"}, "the rock salt phase's energy over the wurtzite phase's, in meV per formula unit": {"r²SCAN+rVV10": -47.4, "r²SCAN": -47.7, "PBEsol": -39.7, "LDA": -39.0, "HSE06": -41.6, "methods_agree_on_the_sign": "yes"}, "the zinc blende phase's energy over the wurtzite phase's, in meV per formula unit": {"r²SCAN+rVV10": 37.0, "r²SCAN": 35.0, "PBEsol": 34.7, "LDA": 37.7, "HSE06": 37.0, "methods_agree_on_the_sign": "yes"}, "the wurtzite phase's gap, in eV": {"r²SCAN+rVV10": -1.07, "r²SCAN": -1.09, "PBEsol": -0.95, "LDA": -0.94, "HSE06": -1.12, "methods_agree_on_the_sign": "yes"}, "the wurtzite phase's last filled and first empty levels, in eV": {"HSE06": [0.79, -0.33]}}, "phases": {"wurtzite": {"search": "PET-MAD relaxed 91 starts, of which 88 kept this phase, and r²SCAN+rVV10 refined 4.", "r²SCAN+rVV10": {"a_A": 3.274, "c_A": 4.925, "c_over_a": 1.505, "mean_u": 0.404, "least_and_most_buckling_of_a_column_A": [0.06, 0.59], "volume_per_cation_site_A3": 22.85, "by_element": {"Al": {"coordination": 4.0, "bond_A": 1.901, "bader_charge_e": 2.5}, "Sc": {"coordination": 4.0, "bond_A": 2.085, "bader_charge_e": 1.89}, "Hf": {"coordination": 4.5, "bond_A": 2.086, "bader_charge_e": 2.36}, "N": {"coordination": 3.7, "bond_A": 1.942, "bader_charge_e": -2.28}}}, "r²SCAN": {"a_A": 3.276, "c_A": 4.942}, "PBEsol": {"a_A": 3.282, "c_A": 4.902}, "LDA": {"a_A": 3.258, "c_A": 4.851}, "gap_eV": {"r²SCAN+rVV10": 2.86, "r²SCAN": 2.88, "PBEsol": 2.48, "LDA": 2.46, "HSE06": 3.69}, "lowest_sites_found": [{"what": "cation vacancy", "bonded_sites": ["N", "N", "N", "N"], "nearest_dopant_A": 3.1}]}, "layered hexagonal (held flat)": {"r²SCAN+rVV10": {"a_A": 3.424, "c_A": 4.299, "c_over_a": 1.256, "mean_u": 0.5, "least_and_most_buckling_of_a_column_A": [0.0, 0.0], "volume_per_cation_site_A3": 21.82, "by_element": {"Al": {"coordination": 4.5, "bond_A": 1.965, "bader_charge_e": 2.51}, "Sc": {"coordination": 4.8, "bond_A": 2.108, "bader_charge_e": 1.88}, "Hf": {"coordination": 4.8, "bond_A": 2.084, "bader_charge_e": 2.34}, "N": {"coordination": 4.4, "bond_A": 2.003, "bader_charge_e": -2.29}}}, "r²SCAN": {"a_A": 3.428, "c_A": 4.307}, "PBEsol": {"a_A": 3.43, "c_A": 4.287}, "LDA": {"a_A": 3.404, "c_A": 4.246}, "gap_eV": {"r²SCAN+rVV10": 2.1, "r²SCAN": 2.12, "PBEsol": 1.7, "LDA": 1.64, "HSE06": 2.92}, "last_filled_and_first_empty_levels'_shifts_from_the_wurtzite_phase_eV": {"HSE06": [0.56, -0.21]}}, "rock salt": {"search": "PET-MAD relaxed 91 starts, of which 91 kept this phase, and r²SCAN+rVV10 refined 13.", "r²SCAN+rVV10": {"a_A": 4.213, "volume_per_cation_site_A3": 18.69, "by_element": {"Al": {"coordination": 5.8, "bond_A": 2.062, "bader_charge_e": 2.53}, "Sc": {"coordination": 5.9, "bond_A": 2.164, "bader_charge_e": 1.89}, "Hf": {"coordination": 5.9, "bond_A": 2.145, "bader_charge_e": 2.38}, "N": {"coordination": 5.7, "bond_A": 2.089, "bader_charge_e": -2.31}}}, "r²SCAN": {"a_A": 4.219}, "PBEsol": {"a_A": 4.212}, "LDA": {"a_A": 4.177}, "gap_eV": {"r²SCAN+rVV10": 1.54, "r²SCAN": 1.57, "PBEsol": 1.08, "LDA": 1.01, "HSE06": 2.29}, "last_filled_and_first_empty_levels'_shifts_from_the_wurtzite_phase_eV": {"HSE06": [0.36, -1.04]}, "lowest_sites_found": [{"what": "cation vacancy", "bonded_sites": ["N", "N", "N", "N", "N", "N"], "nearest_dopant_A": 3.0}]}, "zinc blende": {"search": "PET-MAD relaxed 91 starts, of which 91 kept this phase, and r²SCAN+rVV10 refined 8.", "r²SCAN+rVV10": {"a_A": 4.533, "volume_per_cation_site_A3": 23.28, "by_element": {"Al": {"coordination": 4.0, "bond_A": 1.91, "bader_charge_e": 2.48}, "Sc": {"coordination": 3.9, "bond_A": 2.067, "bader_charge_e": 1.86}, "Hf": {"coordination": 3.9, "bond_A": 2.028, "bader_charge_e": 2.27}, "N": {"coordination": 3.8, "bond_A": 1.946, "bader_charge_e": -2.26}}}, "r²SCAN": {"a_A": 4.54}, "PBEsol": {"a_A": 4.536}, "LDA": {"a_A": 4.499}, "gap_eV": {"r²SCAN+rVV10": 2.04, "r²SCAN": 2.07, "PBEsol": 1.66, "LDA": 1.65, "HSE06": 2.75}, "last_filled_and_first_empty_levels'_shifts_from_the_wurtzite_phase_eV": {"HSE06": [0.27, -0.67]}, "lowest_sites_found": [{"what": "cation vacancy", "bonded_sites": ["N", "N", "N", "N"], "nearest_dopant_A": 3.2}]}}, "r²SCAN+rVV10_structure_of_the_wurtzite_phase": {"cell_A": [[9.821, 0.0, 0.0], [0.0, 11.34, 0.0], [0.0, 0.0, 9.851]], "fractional_positions": {"Al": "0.9993 0.0042 0.0050; 0.1610 0.2508 0.0032; 0.9998 0.1626 0.2536; 0.1640 0.4062 0.2496; 0.9963 0.9998 0.5050; 0.1523 0.2533 0.5030; 0.9969 0.1631 0.7570; 0.1647 0.4177 0.7564; 0.0004 0.4913 0.0003; 0.1573 0.9225 0.2580; 0.0066 0.4987 0.5045; 0.1596 0.7546 0.5140; 0.9920 0.6688 0.7559; 0.1603 0.9221 0.7523; 0.3297 0.1719 0.2660; 0.5023 0.4065 0.2684; 0.5076 0.2419 0.4998; 0.3324 0.4954 0.0083; 0.5000 0.7560 0.0020; 0.5068 0.9233 0.2610; 0.5121 0.7572 0.5055; 0.5013 0.9155 0.7491; 0.8394 0.2450 0.0060; 0.6672 0.1607 0.2569; 0.6734 0.9975 0.5084; 0.8377 0.2339 0.5042; 0.6730 0.1577 0.7529; 0.8353 0.7574 0.0009; 0.8337 0.9248 0.2591; 0.8306 0.7549 0.5066; 0.6745 0.6818 0.7520; 0.8420 0.9175 0.7512", "Sc": "0.1619 0.7522 0.9796; 0.3285 0.0040 0.0060; 0.4988 0.2524 0.9965; 0.3296 0.9931 0.4861; 0.3259 0.1678 0.7313; 0.5073 0.4186 0.7095; 0.3353 0.6742 0.2433; 0.3290 0.4984 0.4804; 0.3379 0.6668 0.7395; 0.6722 0.9954 0.9924; 0.8255 0.4087 0.2734; 0.6636 0.6695 0.2524", "Hf": "0.0001 0.6686 0.2457; 0.8392 0.4125 0.7135; 0.6695 0.5029 0.9745", "N": "0.9982 0.0024 0.1979; 0.1641 0.2447 0.1981; 0.0012 0.1589 0.4452; 0.1503 0.4091 0.4380; 0.0012 0.0032 0.6967; 0.1404 0.2606 0.6948; 0.0003 0.1659 0.9504; 0.1665 0.4170 0.9514; 0.0054 0.4921 0.1936; 0.1623 0.7661 0.1922; 0.0004 0.6655 0.4550; 0.1439 0.9083 0.4478; 0.0143 0.5121 0.6979; 0.1505 0.7575 0.7131; 0.9811 0.6543 0.9525; 0.1542 0.9281 0.9426; 0.3302 0.0041 0.2291; 0.4995 0.2426 0.2133; 0.3253 0.1775 0.4632; 0.4982 0.4004 0.4600; 0.3308 0.9853 0.7003; 0.5174 0.2362 0.6947; 0.3184 0.1752 0.9432; 0.4879 0.4238 0.9372; 0.3331 0.4852 0.2092; 0.4989 0.7706 0.1920; 0.3325 0.6892 0.4637; 0.5171 0.9179 0.4512; 0.3184 0.4932 0.6905; 0.5160 0.7572 0.6973; 0.3448 0.6592 0.9624; 0.4941 0.9106 0.9397; 0.6685 0.0007 0.2045; 0.8329 0.2360 0.2002; 0.6716 0.1590 0.4494; 0.8547 0.3996 0.4859; 0.6716 0.9944 0.7058; 0.8331 0.2274 0.6952; 0.6803 0.1711 0.9436; 0.8491 0.4026 0.9436; 0.6536 0.4888 0.1911; 0.8377 0.7670 0.1929; 0.6717 0.6886 0.4502; 0.8364 0.9195 0.4522; 0.6794 0.5183 0.7461; 0.8387 0.7556 0.6994; 0.6687 0.6879 0.9535; 0.8528 0.9127 0.9420"}}, "run_times": ["one phase's search with PET-MAD, and its r²SCAN+rVV10 relaxations in our DFT code (95 atoms): 389 s on 4 vCPUs (AMD EPYC).", "one phase's search with PET-MAD, and its r²SCAN+rVV10 relaxations in our DFT code, 5 runs (95 atoms): 400 to 842 s each on 8 vCPUs (AMD EPYC).", "one route's r²SCAN+rVV10 relaxations and elastic bands in our DFT code, with starts and steps from PET-MAD (95 atoms): 740 s on 8 vCPUs (AMD EPYC).", "r²SCAN+rVV10 single points in our DFT code, with a search for lower electronic states and Bader charges (95 atoms): 551 s on 16 vCPUs (AMD EPYC).", "the phases, bands and saddle relaxed again in r²SCAN, in our DFT code, with steps from PET-MAD (95 atoms): 704 s on 8 vCPUs (AMD EPYC).", "r²SCAN single points in our DFT code, with a search for lower electronic states (95 atoms): 215 s on 16 vCPUs (AMD EPYC).", "the phases, bands and saddle relaxed again in PBEsol, in our DFT code, with steps from PET-MAD (95 atoms): 463 s on 8 vCPUs (AMD EPYC).", "PBEsol single points in our DFT code, with a search for lower electronic states (95 atoms): 52 s on 16 vCPUs (AMD EPYC).", "the phases, bands and saddle relaxed again in LDA, in our DFT code, with steps from PET-MAD (95 atoms): 628 s on 8 vCPUs (AMD EPYC).", "LDA single points in our DFT code, with a search for lower electronic states (95 atoms): 65 s on 16 vCPUs (AMD EPYC).", "HSE06 single points in our DFT code, with a search for lower electronic states (95 atoms): 54 s on one H200."]}